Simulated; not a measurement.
{"film": "amorphous SiOCN with 11% H", "gas": "Kr", "method": "Plane-wave PAW DFT in VASP 6.6.1, at Γ, in fixed periodic cells with one neutral molecule or atom of the gas. The learned potential PET-MAD-S 1.6, with D3, proposed the sites and paths, and chose the optimiser's steps. Any structure here was then relaxed on r²SCAN+rVV10's own forces, with a cutoff of 400 eV and VASP's standard PAW datasets for most non-metals. Those settings also gave the vibrations, and leave multiple bonds such as N₂'s about 1% too long. Energies are single points at those structures, with more accurate datasets and a cutoff of 600 eV, in r²SCAN+rVV10, rev-vdW-DF2, PBE0-D3(BJ) and r²SCAN. The last lacks long-range dispersion, and any of them may prefer another site or path than the first's. Spin is assumed to be absent. Energies have no zero-point or thermal term, unless they say so.", "cells": "The film is modelled by 5 periodic cells, with no surface, which were chosen from 12 for a low energy and a wide gap. Each was built from chosen groups, with no dangling bond, by Wooten, Winer and Weaire's bond switching on our own rough springs, at a chosen 2.25 g/cm³, so its chemistry is assumed, and a deposited film has more defects. The learned potential PET-MAD-S 1.6 then relaxed each, with or without a brief anneal, and kept whichever of 40 or more local disturbances lowered it, and r²SCAN+rVV10 relaxed it to zero stress. This case tried 5 of them, with their atoms relaxed again in VASP.", "check_against_measurements": "This case has no verdict of its own. r²SCAN+rVV10's medians, with zero-point energy, were compared with measurements by marks that were set beforehand. For He, Ne, H₂, O₂, Ar and N₂ in plain, melt-quenched amorphous SiO₂ they're 0.07 eV from silica glass's heats of solution on average, and five bind too strongly. That passes the mark of 0.1 eV, but is 64% of their mean size, so it shows little more than that they're small. SiO₂ of ordinary density that was built by bond switching does the same.", "known_errors": "These are in r²SCAN+rVV10, with percentages of the values' mean size. A case's cells scatter by 0.12 eV (33%) on average, as a standard deviation, so a median of five is itself rough. In cells of 22 films, nearly all of light elements, eight k-points, relaxing at the final settings, or single points in a second code (our DFT code) each moved the value by at most 0.006 eV (under 2%) on average, as did eight copies of the cell with one molecule, in the learned potential. A harder search from another seed found a site more than 0.05 eV lower in 1 of 30 cells, by 0.38 eV (57% of that one).", "film_alone": {"atoms_in_a_cell": {"Si": 40, "O": 40, "N": 18, "C": 10, "H": 14}, "density_g_per_cm3": 2.34, "median_gap_at_Γ_eV": {"r²SCAN+rVV10": 4.68, "rev-vdW-DF2": 4.05, "PBE0-D3(BJ)": 6.46, "r²SCAN": 4.78}}, "definitions": "A cell's energy of solution is that of moving one molecule or atom from the vacuum to the lowest site found in that cell, and is negative where it binds. The gas has to stay whole, with no new covalent bond, though it may bind to a metal's ion, and H₂O, NH₃, HF and H₂ to any cation. The potential relaxed it from dozens of starts in each cell, and r²SCAN+rVV10 from the lowest few of those. A real film also has rare sites that cells so small lack, which could hold the first of a gas more tightly. The gas's vibrations are harmonic, with the film held. One whose force constant is negative or under 0.05 eV/Å² is listed as soft, and is raised to that wherever it's used. The film's strain energy is that of its atoms as they stand, with the gas taken away, minus the relaxed film's. Two of the film's atoms count as bonded up to 0.33 Å beyond their covalent radii's sum, but not a metal to a metal, Si or Ge, nor two cations that only share an edge. A bond is listed as broken or made only if their distance also changes by more than 0.5 Å.", "cells_with_a_value": 5, "median_energy_of_solution_eV": {"r²SCAN+rVV10": -0.33, "rev-vdW-DF2": -0.32, "PBE0-D3(BJ)": -0.35, "r²SCAN": -0.09}, "methods_with_dispersion_agree": {"on_the_sign": true, "spread_eV": 0.03, "as_a_percent_of_r²SCAN+rVV10's": 9}, "r²SCAN+rVV10's_median_with_the_gas's_zero-point_energy_eV": -0.32, "by_cell": {"cell 1": {"energy_above_the_free_gas_eV": {"r²SCAN+rVV10": -0.28, "rev-vdW-DF2": -0.24, "PBE0-D3(BJ)": -0.27, "r²SCAN": 0.0}, "r²SCAN+rVV10": {"zero-point_energy_above_the_free_gas's_eV": 0.01, "gas's_wavenumbers_per_cm": [30, 50, 70], "nearest_contacts_Å": "Kr···H 2.85, Kr···H 2.98, Kr···O 3.20, Kr···O 3.23, Kr···O 3.38, Kr···O 3.38", "gas's_Bader_charge": 0.01, "from_its_centre_to_the_untouched_film's_nearest_atom_Å": 2.85, "film's_largest_move_Å": "H 0.05", "film's_strain_energy_eV": 0.01, "film's_bonds_changed": "none", "film's_atoms_within_4_Å_of_that_centre": "H -0.56 2.67 0.83; H -2.71 0.85 -0.90; O 1.67 2.33 -1.42; O -0.81 -2.94 1.07; O -1.69 -2.61 -1.32; O 3.31 0.49 -0.47; N -1.42 2.97 1.28; O -2.27 -0.55 -2.66; Si -0.14 -2.69 2.50; O 2.98 -2.18 0.15; N 1.54 -2.28 2.48; O -0.99 -1.49 3.25; O 0.01 -1.48 -3.51; C -3.43 1.68 -0.89; Si 3.25 2.02 -1.02"}}, "cell 2": {"energy_above_the_free_gas_eV": {"r²SCAN+rVV10": -0.33, "rev-vdW-DF2": -0.32, "PBE0-D3(BJ)": -0.35, "r²SCAN": -0.07}, "r²SCAN+rVV10": {"zero-point_energy_above_the_free_gas's_eV": 0.01, "gas's_wavenumbers_per_cm": [20, 40, 60], "nearest_contacts_Å": "Kr···H 2.80, Kr···H 2.93, Kr···H 2.95, Kr···O 3.29, Kr···O 3.53, Kr···N 3.55", "gas's_Bader_charge": 0.01, "from_its_centre_to_the_untouched_film's_nearest_atom_Å": 2.8, "film's_largest_move_Å": "H 0.06", "film's_strain_energy_eV": 0.0, "film's_bonds_changed": "none", "film's_atoms_within_4_Å_of_that_centre": "H 2.51 -0.36 -1.19; H -0.70 1.50 -2.41; H 0.88 -2.81 0.28; O -3.13 -0.10 -1.02; O -0.23 -0.84 3.42; N 2.28 -1.09 2.50; Si 1.23 -0.13 3.46; H 3.02 -0.62 1.99; N 0.99 1.58 3.23; C -1.56 1.42 -3.09; N 0.55 -3.75 0.08; O 0.07 -0.47 -3.77; N 3.36 -0.50 -1.73; Si -2.87 0.23 -2.59; O -3.26 1.88 1.18"}}, "cell 3": {"energy_above_the_free_gas_eV": {"r²SCAN+rVV10": -0.35, "rev-vdW-DF2": -0.35, "PBE0-D3(BJ)": -0.36, "r²SCAN": -0.09}, "r²SCAN+rVV10": {"zero-point_energy_above_the_free_gas's_eV": 0.01, "gas's_wavenumbers_per_cm": [30, 40, 50], "nearest_contacts_Å": "Kr···H 2.88, Kr···H 3.17, Kr···O 3.40, Kr···O 3.48, Kr···O 3.56, Kr···O 3.63", "gas's_Bader_charge": 0.01, "from_its_centre_to_the_untouched_film's_nearest_atom_Å": 2.87, "film's_largest_move_Å": "H 0.02", "film's_strain_energy_eV": 0.0, "film's_bonds_changed": "none", "film's_atoms_within_4_Å_of_that_centre": "H -0.79 0.46 2.73; H -0.32 3.14 0.36; O 3.39 0.17 0.06; O -3.48 0.05 -0.14; O -0.21 -0.25 -3.54; O 0.08 -2.43 2.70; O -0.08 2.38 -2.78; O 1.84 -3.06 0.88; O 2.84 -1.96 -1.30; N -0.88 0.00 3.63"}}, "cell 4": {"energy_above_the_free_gas_eV": {"r²SCAN+rVV10": -0.32, "rev-vdW-DF2": -0.31, "PBE0-D3(BJ)": -0.33, "r²SCAN": -0.11}, "r²SCAN+rVV10": {"zero-point_energy_above_the_free_gas's_eV": 0.01, "gas's_wavenumbers_per_cm": [10, 30, 40], "nearest_contacts_Å": "Kr···H 3.00, Kr···H 3.05, Kr···H 3.15, Kr···O 3.41, Kr···H 3.78, Kr···N 3.79", "gas's_Bader_charge": 0.01, "from_its_centre_to_the_untouched_film's_nearest_atom_Å": 2.99, "film's_largest_move_Å": "H 0.97", "film's_strain_energy_eV": -0.01, "film's_bonds_changed": "none", "film's_atoms_within_4_Å_of_that_centre": "H -2.41 0.63 1.66; H 0.38 1.85 2.40; H 0.50 -1.71 -2.60; O 1.64 2.94 -0.55; H 0.36 -1.53 3.43; N 0.65 1.63 3.36; O 2.99 0.46 2.35; N 3.74 1.08 -0.12; O 3.18 -0.52 -2.23; Si 1.84 0.33 3.49"}}, "cell 5": {"energy_above_the_free_gas_eV": {"r²SCAN+rVV10": -0.35, "rev-vdW-DF2": -0.35, "PBE0-D3(BJ)": -0.37, "r²SCAN": -0.1}, "r²SCAN+rVV10": {"zero-point_energy_above_the_free_gas's_eV": 0.01, "gas's_wavenumbers_per_cm": [20, 30, 40], "nearest_contacts_Å": "Kr···H 2.81, Kr···O 3.58, Kr···N 3.67, Kr···O 3.70, Kr···N 3.71, Kr···N 3.72", "gas's_Bader_charge": 0.0, "from_its_centre_to_the_untouched_film's_nearest_atom_Å": 2.87, "film's_largest_move_Å": "H 0.20", "film's_strain_energy_eV": 0.0, "film's_bonds_changed": "none", "film's_atoms_within_4_Å_of_that_centre": "H -0.56 2.64 0.78; O 2.14 1.94 2.11; N -1.29 -3.42 0.38; O 2.79 1.46 -1.94; N -1.08 3.25 1.41; N 3.70 0.30 0.34; O 0.92 -3.56 -0.94; O -0.03 1.73 3.47; N 3.08 -2.36 -0.18; N 2.85 -1.37 2.35"}}}, "run_times": ["r²SCAN+rVV10 relaxation and vibrations of the free gas, in VASP (1 atoms): 47 s on 16 vCPUs (AMD EPYC).", "single points in r²SCAN+rVV10, then rev-vdW-DF2, then r²SCAN, then PBE0-D3(BJ), in VASP, 16 runs (1 to 123 atoms): 177 to 1,905 s each on 16 vCPUs (AMD EPYC, Intel Xeon).", "r²SCAN+rVV10 relaxation of the film alone, in VASP, 8 runs (122 atoms): 182 to 615 s each on 16 vCPUs (AMD EPYC, Intel Xeon).", "the search for sites and paths with the learned potential PET-MAD-S 1.6, 5 runs (123 atoms): 1,323 to 2,208 s each on 16 vCPUs (AMD EPYC, Intel Xeon).", "r²SCAN+rVV10 relaxation of the gas at a site, in VASP, 16 runs (123 atoms): 143 to 798 s each on 16 vCPUs (AMD EPYC, Intel Xeon).", "r²SCAN+rVV10 search for the saddle at a top, in VASP, 7 runs (123 atoms): 358 to 620 s each on 16 vCPUs (AMD EPYC, Intel Xeon).", "r²SCAN+rVV10 relaxations from both sides of the highest top, in VASP, 5 runs (123 atoms): 1,180 to 2,016 s each on 16 vCPUs (AMD EPYC, Intel Xeon).", "single points in r²SCAN+rVV10, in VASP, 10 runs (122 atoms): 194 to 459 s each on 16 vCPUs (AMD EPYC, Intel Xeon).", "r²SCAN+rVV10 vibrations of the gas in the held film, in VASP, 10 runs (123 atoms): 397 to 701 s each on 16 vCPUs (AMD EPYC, Intel Xeon)."]}